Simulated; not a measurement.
{"formula": "Sr3Al2Ge4", "space_group": "C2/m", "property": "surface energy and work function", "of": {"face": "(1 0 0)", "terminations": ["Sr, with SrGe at 1.27 Å beneath it as cut", "SrGe, with AlGe at 1.22 Å beneath it as cut"]}, "method": {"name": "r²SCAN on a slab", "program": "dft", "known_error": "In our r²SCAN tests, work functions were 0.2 eV too low on average and up to 0.7 (37 faces of 16 crystals), and five elements' mean surface energies within 21% of measurement; compounds' are untested."}, "notes": ["The surface stress is rough: in our test on one face of a metal, it went from 0.8 to 1.9 N/m with the mesh and the thickness.", "The cut breaks 18.9 Sr–Ge (3.26 to 3.31 Å) and 2.7 Sr–Sr (3.45 Å) bonds per nm², for the two new faces together.", "The slab's two sides differ, so its energy and stress are their means, and any pair of numbers is in the order of the terminations.", "The slab is bare and stoichiometric. A learned potential (PET-OMat) chose its cut and starting positions, from which r²SCAN relaxed it, with its middle held. A reconstruction may have been missed, and no other thickness was tried."], "caution": "The crystal's structure or ground state is in some doubt; see the notes after the results.", "structure": {"cell": {"a": 12.732, "b": 4.176, "c": 8.881, "beta": 110.5}, "sites": [["Sr", "2a", 0, 0, 0], ["Sr", "4i", 0.3951, 0, 0.3137], ["Al", "4i", 0.2946, 0, 0.6492], ["Ge", "4i", 0.1077, 0, 0.3912], ["Ge", "4i", 0.2882, 0, 0.9444]], "relaxed_in": "r²SCAN", "starting_structure": "a calculated one from the Materials Project", "slab": {"atoms": 27, "thickness_A": 17.9, "surface_cell": {"a": 4.18, "b": 8.88, "gamma": 90.0}}}, "values": {"mean_surface_energy_J_per_m2": 0.8, "work_function_eV": [2.91, 3.29], "mean_tensile_surface_stress_averaged_over_directions_N_per_m": 0.4, "outer_atoms_move_out_from_slab_middle_A": [{"Sr": -0.32}, {"Sr": -0.03, "Ge": -0.05}]}, "ground_state": {"method": "r²SCAN", "program": "dft", "energy_above_hull_meV_per_atom": 0, "magnetic_order": "none"}, "notes_on_the_results": {"notes": ["Another cut of this face gives 0.71 J/m².", "The remaining notes are on the crystal's structure and ground state.", "The ground state's bands, in r²SCAN, touch or overlap only slightly, and that functional can close a real gap."]}, "run_times": {"this_property": ["The learned potential PET-OMat, first guess at the structure, which DFT may not use (9 atoms): 11 s on 4 vCPUs (AMD EPYC).", "The learned potential PET-OMat, screening and relaxations of candidate slabs, 3 runs (at most 128 atoms): from 32 s (1 face) to 3.3 min (15 faces) on 16 vCPUs (Intel Xeon), summing to 5.0 min.", "r²SCAN relaxation in a fixed cell, 6 runs (cell with vacuum): from 20 s (18 atoms, 81 k-points, 6 steps) to 2.9 min (54 atoms, 20 k-points, 7 steps) on 16 vCPUs (AMD EPYC), summing to 8.7 min.", "r²SCAN single point, 11 runs: from 19 s (9 atoms, 858 k-points) to 3.0 min (54 atoms, 42 k-points, cell with vacuum) on 16 vCPUs (AMD EPYC), summing to 13 min.", "r²SCAN single point with band energies, 2 runs (54 atoms, cell with vacuum): 2.3 min (49 k-points, bands at 20 k-points) and 4.8 min (42 k-points, bands at 17 k-points) on 16 vCPUs (AMD EPYC).", "Together these used 8.9 vCPU-hours.", "These runs were for 6 cuts of its faces together."]}}